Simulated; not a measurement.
{"formula": "ZrAu2", "space_group": "I4/mmm", "property": "surface energy and work function", "of": {"face": "(0 0 1)", "termination": "Au, with Zr at 1.48 Å beneath it as cut"}, "method": {"name": "r²SCAN on a slab", "program": "dft", "known_error": "In our r²SCAN tests on four faces of Fe and Ni, work functions were 0.25 to 1.0 eV too low, and Fe's mean surface energy matched measurement; other magnets' are untested."}, "notes": ["The slab was started in the crystal's magnetic order, and no other was tried at the face.", "The surface stress is rough: in our test on one face of a metal, it went from 0.8 to 1.9 N/m with the mesh and the thickness.", "The cut breaks 31.3 Au–Au (2.91 Å) and 15.7 Zr–Au (2.93 Å) bonds per nm², for the two new faces together.", "The slab is bare and stoichiometric. A learned potential (PET-OMat) chose its cut and starting positions, from which r²SCAN relaxed it. A reconstruction may have been missed, and no other thickness was tried.", "The values leave out spin–orbit coupling."], "caution": "The crystal's structure or ground state is in some doubt; see the notes after the results.", "values": {"surface_energy_J_per_m2": 1.67, "work_function_eV": 5.14, "tensile_surface_stress_averaged_over_directions_N_per_m": 2.5, "outer_atoms_move_out_from_slab_middle_A": {"Au": -0.05}}, "structure": {"cell": {"a": 3.572, "c": 8.819}, "sites": [["Zr", "2a", 0, 0, 0], ["Au", "4e", 0, 0, 0.3317]], "relaxed_in": "r²SCAN", "starting_structure": "a calculated one from the Materials Project", "slab": {"atoms": 12, "thickness_A": 17.6, "surface_cell": {"a": 3.57, "b": 3.57, "gamma": 90.0}}}, "ground_state": {"method": "r²SCAN", "program": "dft", "energy_above_hull_meV_per_atom": 0, "magnetic_order": "antiferromagnetic", "kind_of_order_is_decided_in_this_method": false}, "notes_on_the_results": {"notes": ["The remaining notes are on the crystal's structure and ground state.", "The magnetic order is undecided, since the lowest states are too close to rank with confidence. DFT often gives a metal weak moments that the real one lacks, so this one's may not be real."]}, "run_times": {"this_property": ["The learned potential PET-OMat, first guess at the structure, which DFT may not use (6 atoms): 9 s on 4 vCPUs (AMD EPYC).", "The learned potential PET-OMat, screening and relaxations of candidate slabs, 3 runs (at most 96 atoms): from 14 s (1 face) to 68 s (12 faces) on 16 vCPUs (Intel Xeon), summing to 1.8 min.", "r²SCAN relaxation in a fixed cell, 6 runs (spin-polarised, cell with vacuum): from 49 s (12 atoms, 121 k-points, 6 steps) to 10 min (48 atoms, 24 k-points, 6 steps) on 16 vCPUs (AMD EPYC), summing to 17 min.", "r²SCAN single point, 9 runs (spin-polarised): from 13 s (6 atoms, 2,048 k-points) to 7.8 min (48 atoms, 48 k-points, cell with vacuum) on 16 vCPUs (AMD EPYC), summing to 15 min.", "Together these used 8.9 vCPU-hours.", "These runs were for 5 cuts of its faces together."]}}